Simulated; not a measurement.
{"formula": "Mg2(SO3)(SO4)", "space_group": "P-1", "property": "infrared spectrum", "method": {"name": "r²SCAN, from the harmonic vibrations at Γ and the Born charges", "program": "dft", "known_error": "In our tests of r²SCAN on 200 measured infrared and Raman lines of 41 crystals, half of the frequencies were within 1.6% and nine in ten within 7%, soft ones worst, but no intensity was compared with a measurement."}, "notes": ["By symmetry, the optical modes are 33Ag, seen in Raman spectra alone; and 30Au, seen in infrared spectra alone.", "Only a few kinds of bond are examined in naming a mode's motion, so it may also stretch others.", "The lines are at their harmonic, transverse frequencies. Stability away from Γ wasn't calculated. Intensities are areas, averaged over directions and for a mole of the formula as it's written. A relative one has the largest as 100, and is null where symmetry forbids the line. Only the main shares of the kinetic energy are given.", "The remaining notes are on the crystal's structure and ground state.", "The gap in r²SCAN is typically 20 to 30% too narrow, by our tests."], "caution": "Some of these results are doubtful; see the notes after them.", "structure": {"cell": {"a": 5.716, "b": 5.806, "c": 9.265, "alpha": 71.92, "beta": 75.38, "gamma": 85.49}, "sites": [["Mg", "2i", 0.0934, 0.225, 0.0274], ["Mg", "2i", 0.2569, 0.1414, 0.4999], ["S", "2i", 0.0055, 0.5496, 0.6894], ["S", "2i", 0.4729, 0.034, 0.8039], ["O", "2i", 0.036, 0.5242, 0.8509], ["O", "2i", 0.0678, 0.8051, 0.5897], ["O", "2i", 0.1693, 0.376, 0.6302], ["O", "2i", 0.2054, 0.9779, 0.902], ["O", "2i", 0.2446, 0.4818, 0.3096], ["O", "2i", 0.3783, 0.1673, 0.1156], ["O", "2i", 0.4742, 0.9777, 0.6498]], "relaxed_in": "r²SCAN", "starting_structure": "a calculated one from the Alexandria database"}, "values": {"infrared_active_lines": 30, "strongest_line_cm-1": 821, "its_intensity_km_per_mol": 873, "total_intensity_km_per_mol": 6595, "highest_polar_longitudinal_frequency_cm-1": 1300, "lines": [{"frequency_cm-1": 20, "symmetry": "Au", "relative_intensity": 0, "raman_active": false, "kinetic_energy": "O 81%"}, {"frequency_cm-1": 59, "symmetry": "Ag", "relative_intensity": null, "raman_active": true, "kinetic_energy": "O 75%, S 23%"}, {"frequency_cm-1": 102, "symmetry": "Ag", "relative_intensity": null, "raman_active": true, "kinetic_energy": "O 59%, S 33%"}, {"frequency_cm-1": 106, "symmetry": "Au", "relative_intensity": 0, "raman_active": false, "kinetic_energy": "O 82%"}, {"frequency_cm-1": 124, "symmetry": "Ag", "relative_intensity": null, "raman_active": true, "kinetic_energy": "O 87%"}, {"frequency_cm-1": 130, "symmetry": "Au", "relative_intensity": 0, "raman_active": false, "kinetic_energy": "O 78%, Mg 19%"}, {"frequency_cm-1": 142, "symmetry": "Ag", "relative_intensity": null, "raman_active": true, "kinetic_energy": "O 70%, S 24%"}, {"frequency_cm-1": 155, "symmetry": "Ag", "relative_intensity": null, "raman_active": true, "kinetic_energy": "O 84%"}, {"frequency_cm-1": 168, "symmetry": "Au", "relative_intensity": 1, "raman_active": false, "kinetic_energy": "O 49%, S 37%"}, {"frequency_cm-1": 173, "symmetry": "Ag", "relative_intensity": null, "raman_active": true, "kinetic_energy": "O 57%, S 24%, Mg 19%"}, {"frequency_cm-1": 183, "symmetry": "Au", "relative_intensity": 1, "raman_active": false, "kinetic_energy": "O 66%, S 25%"}, {"frequency_cm-1": 191, "symmetry": "Ag", "relative_intensity": null, "raman_active": true, "kinetic_energy": "O 56%, Mg 25%, S 19%"}, {"frequency_cm-1": 193, "symmetry": "Ag", "relative_intensity": null, "raman_active": true, "kinetic_energy": "Mg 59%, O 37%"}, {"frequency_cm-1": 206, "symmetry": "Ag", "relative_intensity": null, "raman_active": true, "kinetic_energy": "O 64%, Mg 26%", "motion": "turns SO₃ groups"}, {"frequency_cm-1": 207, "symmetry": "Au", "relative_intensity": 3, "raman_active": false, "kinetic_energy": "O 65%, S 19%, Mg 16%"}, {"frequency_cm-1": 224, "symmetry": "Au", "relative_intensity": 9, "raman_active": false, "kinetic_energy": "O 65%, Mg 25%"}, {"frequency_cm-1": 228, "symmetry": "Ag", "relative_intensity": null, "raman_active": true, "kinetic_energy": "O 50%, Mg 33%, S 17%"}, {"frequency_cm-1": 228, "symmetry": "Au", "relative_intensity": 11, "raman_active": false, "kinetic_energy": "O 48%, Mg 44%", "motion": "stretches Mg–O"}, {"frequency_cm-1": 232, "symmetry": "Au", "relative_intensity": 12, "raman_active": false, "kinetic_energy": "O 81%, Mg 17%"}, {"frequency_cm-1": 237, "symmetry": "Ag", "relative_intensity": null, "raman_active": true, "kinetic_energy": "O 60%, Mg 24%, S 16%"}, {"frequency_cm-1": 250, "symmetry": "Ag", "relative_intensity": null, "raman_active": true, "kinetic_energy": "O 73%, S 25%"}, {"frequency_cm-1": 276, "symmetry": "Ag", "relative_intensity": null, "raman_active": true, "kinetic_energy": "O 65%, Mg 24%", "motion": "stretches Mg–O"}, {"frequency_cm-1": 296, "symmetry": "Ag", "relative_intensity": null, "raman_active": true, "kinetic_energy": "Mg 71%, O 24%", "motion": "stretches Mg–O"}, {"frequency_cm-1": 299, "symmetry": "Au", "relative_intensity": 32, "raman_active": false, "kinetic_energy": "Mg 67%, O 32%", "motion": "stretches Mg–O"}, {"frequency_cm-1": 323, "symmetry": "Au", "relative_intensity": 18, "raman_active": false, "kinetic_energy": "O 72%, Mg 22%", "motion": "stretches Mg–O"}, {"frequency_cm-1": 331, "symmetry": "Au", "relative_intensity": 36, "raman_active": false, "kinetic_energy": "Mg 54%, O 40%", "motion": "stretches Mg–O"}, {"frequency_cm-1": 351, "symmetry": "Au", "relative_intensity": 2, "raman_active": false, "kinetic_energy": "Mg 81%"}, {"frequency_cm-1": 354, "symmetry": "Ag", "relative_intensity": null, "raman_active": true, "kinetic_energy": "Mg 51%, O 42%", "motion": "stretches Mg–O"}, {"frequency_cm-1": 372, "symmetry": "Ag", "relative_intensity": null, "raman_active": true, "kinetic_energy": "Mg 68%, O 27%", "motion": "stretches Mg–O"}, {"frequency_cm-1": 387, "symmetry": "Au", "relative_intensity": 33, "raman_active": false, "kinetic_energy": "O 49%, Mg 44%", "motion": "stretches Mg–O"}, {"frequency_cm-1": 390, "symmetry": "Ag", "relative_intensity": null, "raman_active": true, "kinetic_energy": "Mg 83%, O 16%", "motion": "stretches Mg–O"}, {"frequency_cm-1": 405, "symmetry": "Ag", "relative_intensity": null, "raman_active": true, "kinetic_energy": "O 97%", "motion": "bends SO₄ groups"}, {"frequency_cm-1": 414, "symmetry": "Au", "relative_intensity": 50, "raman_active": false, "kinetic_energy": "Mg 63%, O 25%", "motion": "stretches Mg–O"}, {"frequency_cm-1": 415, "symmetry": "Ag", "relative_intensity": null, "raman_active": true, "kinetic_energy": "Mg 59%, O 32%", "motion": "stretches Mg–O"}, {"frequency_cm-1": 424, "symmetry": "Au", "relative_intensity": 1, "raman_active": false, "kinetic_energy": "O 96%", "motion": "bends SO₄ groups"}, {"frequency_cm-1": 481, "symmetry": "Ag", "relative_intensity": null, "raman_active": true, "kinetic_energy": "O 71%, S 20%", "motion": "bends SO₃ groups"}, {"frequency_cm-1": 481, "symmetry": "Au", "relative_intensity": 2, "raman_active": false, "kinetic_energy": "O 73%", "motion": "bends SO₃ groups"}, {"frequency_cm-1": 508, "symmetry": "Ag", "relative_intensity": null, "raman_active": true, "kinetic_energy": "O 97%", "motion": "bends SO₄ groups"}, {"frequency_cm-1": 514, "symmetry": "Au", "relative_intensity": 0, "raman_active": false, "kinetic_energy": "O 93%", "motion": "bends SO₄ groups"}, {"frequency_cm-1": 560, "symmetry": "Ag", "relative_intensity": null, "raman_active": true, "kinetic_energy": "O 83%", "motion": "bends SO₃ groups"}, {"frequency_cm-1": 562, "symmetry": "Au", "relative_intensity": 6, "raman_active": false, "kinetic_energy": "O 83%", "motion": "bends SO₃ groups"}, {"frequency_cm-1": 584, "symmetry": "Au", "relative_intensity": 8, "raman_active": false, "kinetic_energy": "O 79%, S 20%", "motion": "bends SO₄ groups"}, {"frequency_cm-1": 590, "symmetry": "Ag", "relative_intensity": null, "raman_active": true, "kinetic_energy": "O 77%, S 22%", "motion": "bends SO₄ groups"}, {"frequency_cm-1": 613, "symmetry": "Au", "relative_intensity": 14, "raman_active": false, "kinetic_energy": "O 73%, S 25%", "motion": "bends SO₄ groups"}, {"frequency_cm-1": 628, "symmetry": "Ag", "relative_intensity": null, "raman_active": true, "kinetic_energy": "O 72%, S 24%", "motion": "bends SO₄ groups"}, {"frequency_cm-1": 642, "symmetry": "Ag", "relative_intensity": null, "raman_active": true, "kinetic_energy": "O 68%, S 30%", "motion": "bends SO₃ groups"}, {"frequency_cm-1": 647, "symmetry": "Au", "relative_intensity": 6, "raman_active": false, "kinetic_energy": "O 65%, S 28%", "motion": "bends SO₃ groups"}, {"frequency_cm-1": 675, "symmetry": "Au", "relative_intensity": 8, "raman_active": false, "kinetic_energy": "O 75%, S 22%", "motion": "bends SO₄ groups"}, {"frequency_cm-1": 675, "symmetry": "Ag", "relative_intensity": null, "raman_active": true, "kinetic_energy": "O 74%, S 24%", "motion": "bends SO₄ groups"}, {"frequency_cm-1": 821, "symmetry": "Au", "relative_intensity": 100, "raman_active": false, "kinetic_energy": "O 59%, S 41%", "motion": "stretches S–O antisymmetrically"}, {"frequency_cm-1": 887, "symmetry": "Au", "relative_intensity": 76, "raman_active": false, "kinetic_energy": "O 66%, S 34%", "motion": "stretches S–O"}, {"frequency_cm-1": 903, "symmetry": "Ag", "relative_intensity": null, "raman_active": true, "kinetic_energy": "O 68%, S 32%", "motion": "stretches S–O antisymmetrically"}, {"frequency_cm-1": 946, "symmetry": "Ag", "relative_intensity": null, "raman_active": true, "kinetic_energy": "O 70%, S 30%", "motion": "stretches S–O"}, {"frequency_cm-1": 971, "symmetry": "Au", "relative_intensity": 41, "raman_active": false, "kinetic_energy": "O 81%, S 18%", "motion": "stretches S–O"}, {"frequency_cm-1": 1008, "symmetry": "Ag", "relative_intensity": null, "raman_active": true, "kinetic_energy": "O 94%", "motion": "stretches S–O"}, {"frequency_cm-1": 1028, "symmetry": "Au", "relative_intensity": 93, "raman_active": false, "kinetic_energy": "O 65%, S 35%", "motion": "stretches S–O antisymmetrically"}, {"frequency_cm-1": 1042, "symmetry": "Ag", "relative_intensity": null, "raman_active": true, "kinetic_energy": "O 73%, S 27%", "motion": "stretches S–O"}, {"frequency_cm-1": 1060, "symmetry": "Au", "relative_intensity": 48, "raman_active": false, "kinetic_energy": "O 72%, S 28%", "motion": "stretches S–O"}, {"frequency_cm-1": 1117, "symmetry": "Ag", "relative_intensity": null, "raman_active": true, "kinetic_energy": "O 60%, S 40%", "motion": "stretches S–O antisymmetrically"}, {"frequency_cm-1": 1143, "symmetry": "Au", "relative_intensity": 74, "raman_active": false, "kinetic_energy": "O 65%, S 35%", "motion": "stretches S–O antisymmetrically"}, {"frequency_cm-1": 1177, "symmetry": "Ag", "relative_intensity": null, "raman_active": true, "kinetic_energy": "O 62%, S 38%", "motion": "stretches S–O antisymmetrically"}, {"frequency_cm-1": 1224, "symmetry": "Ag", "relative_intensity": null, "raman_active": true, "kinetic_energy": "O 56%, S 44%", "motion": "stretches S–O antisymmetrically"}, {"frequency_cm-1": 1254, "symmetry": "Au", "relative_intensity": 69, "raman_active": false, "kinetic_energy": "O 56%, S 44%", "motion": "stretches S–O antisymmetrically"}]}, "ground_state": {"method": "r²SCAN", "program": "dft", "energy_above_hull_meV_per_atom": 104, "magnetic_order": "none"}, "notes_on_the_results": {"notes": ["The second strongest line, at 1028 cm⁻¹, is 93% as strong as the strongest, so a small error could make them change places.", "The Born charges, as means over directions and each element's atoms, are 2.23 for Mg, 2.99 for S and −1.49 for O. A line's dipole needn't follow from the mean Born charges, since their principal values run from 1.41 to 3.78 for S and from −2.96 to −0.65 for O.", "The lowest vibration at Γ, at 20 cm⁻¹, is too near zero to tell whether the crystal would distort."]}, "run_times": {"this_property": ["r²SCAN DFPT Γ-point phonons, permittivity and Born charges with their ground state (22 atoms, 40 k-points, further k-points of its own for the field's response): 27 s on 16 vCPUs (AMD EPYC)."]}}